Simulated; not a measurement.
{"formula": "SrLa2Te4", "space_group": "Imma", "property": "orbital make-up of the electronic states", "method": {"name": "r²SCAN+rVV10, with Löwdin's projections of the states", "program": "our DFT code", "known_error": "In our tests on 61 crystals, our DFT code and VASP agreed within 0.05 eV on a centre and 1 point on a share nine times in ten, but another choice of orbitals often changes a share by 10 to 60% of itself, and typically moves a centre by 0.1 eV, or by 0.3 for an early metal's d and 0.7 for a metal's p."}, "notes": ["Our DFT code projects the states on free atoms' orbitals, made orthogonal by Löwdin's method, and our own script averages over energy, so counts and shares are approximate.", "A shell's centre is the mean energy of the middle 80% of its filled states, over all its element's atoms, and its marks are the means around their 10% and 90% points. Its count includes its share of the bonds, so a formally empty shell has one too.", "Energies are from the valence-band top, and states are counted down to −12 eV, or −17 for La 5d, Te 5s and Te 5p. A shell may have gaps between its marks, so its centre is a mean and needn't be a level. Weight in a distant band can pull a mark far out, and the centre too.", "The shares of the highest filled and the lowest empty state are means over any states that are degenerate with them. Those within 0.3 eV can differ, since a flatter band nearby can outweigh that state.", "The rest of the states lies in shells that aren't named, such as most elements' outer s, or in no orbital, as between the atoms. Most metals' empty p shells aren't projected on, so their neighbours' counts and shares take in part of that weight.", "The empty d shell of Sr is projected on for the shares, and not for the counts.", "The d shells of Sr and La are wide enough to take in part of the neighbours' states, so their weight in the filled states can be too high.", "The f shell of La is empty in the free atom, so its count is mixed in from other states, and its weight in the filled states depends much on the projection.", "r²SCAN puts the empty f levels of La too low, so their share of the lowest empty states can be too high.", "These states are calculated without spin–orbit coupling, which would split Te 5p.", "The remaining notes are on the crystal's structure and ground state.", "The gap in r²SCAN+rVV10 is typically 20 to 30% too narrow, by our tests.", "With spin–orbit coupling a gap in r²SCAN+rVV10 is usually too narrow, so it needn't be nearer the real one than the gap without."], "values": {"filled_shells": {"La 5d": {"electrons_per_atom": 1.8, "centre_eV": null, "lower_mark_eV": null, "upper_mark_eV": -0.9}, "La 4f": {"electrons_per_atom": 0.2, "centre_eV": -0.89, "lower_mark_eV": -3.1, "upper_mark_eV": -0.2}, "Te 5s": {"electrons_per_atom": 1.8, "centre_eV": -9.86, "lower_mark_eV": -10.3, "upper_mark_eV": -9.4}, "Te 5p": {"electrons_per_atom": 4.8, "centre_eV": -1.47, "lower_mark_eV": -2.5, "upper_mark_eV": -0.5}}, "shares_within_0.3_eV_of_the_valence_band_top_percent": {"Te 5p": 86, "La 4f": 6, "La 5d": 4, "Sr 4d": 2, "the rest": 2}, "shares_within_0.3_eV_of_the_conduction_band_bottom_percent": {"La 5d": 67, "Sr 4d": 22, "Te 5p": 4, "La 4f": 3, "the rest": 4}, "shares_of_the_highest_filled_state_percent": {"Te 5p": 89, "La 4f": 10, "the rest": 1}, "shares_of_the_lowest_empty_state_percent": {"La 5d": 71, "Sr 4d": 24, "Te 5p": 2, "the rest": 3}}, "structure": {"cell": {"a": 9.306, "b": 9.302, "c": 12.926}, "sites": [["Sr", "4a", 0, 0, 0], ["La", "4b", 0, 0, 0.5], ["La", "4c", 0.25, 0.25, 0.25], ["Te", "8h", 0, 0.0096, 0.2541], ["Te", "8i", 0.2434, 0.25, 0.5022]], "relaxed_in": "r²SCAN+rVV10", "starting_structure": "a calculated one from the Alexandria database"}, "ground_state": {"method": "r²SCAN+rVV10", "program": "our DFT code", "energy_above_hull_meV_per_atom": 87, "magnetic_order": "none"}, "notes_on_the_results": {"notes": ["Part of La 5d lies far down, among the s bands, which pull its lower mark down to −8.4 eV, and can pull its centre too, which comes out at −2.20 eV, so neither is given as a value.", "The remaining notes are on the crystal's structure and ground state.", "The crystal lies 87 meV per atom above another structure of this formula, one built by analogy in space group I-42d."]}, "run_times": {"this_property": ["Our DFT code, r²SCAN+rVV10 single point with density of states, 2 runs (14 atoms, 4×4×4 k-mesh, 9×9×9 k-mesh for the density of states): 57 to 60 s each on 16 vCPUs (AMD EPYC).", "Of these, the runs added for the analysis of the shells (methods run: r²SCAN+rVV10) used 15 vCPU-minutes.", "Of these, the runs added for the analysis of the band edges (methods run: r²SCAN+rVV10) used 16 vCPU-minutes.", "A calculation may also rest on runs that weren't added for it."]}}